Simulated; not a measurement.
{"formula": "HoAl3(BO3)4", "space_group": "R32", "property": "point defect", "of": {"defect": "O vacancy", "site": ["O", "18f", 0.033, 0.2164, 0.1872]}, "method": {"name": "DD-RSH-CAM supercell at one k-point, with the atoms held where r²SCAN left them after a search in PBEsol, and corrected for its size", "program": "VASP 6.6.1, with our DFT code for the band gap and the permittivities, and pydefect 0.10.1 for the correction", "known_error": "Seven anion vacancies' levels were 0.2 eV from measured ones on average."}, "notes": ["Charges from +2 to −2 were calculated, in a supercell of 120 atoms whose images lie 11.0 Å apart. There, at one mean-value k-point, away from Γ, VASP relaxed twelve defect structures with PBEsol, and then, with r²SCAN, the best at each charge that the defect held. A relaxation stops, often at its first step in the second functional, once it is predicted to gain under 4 meV more in the first or 8 meV in the second, and that gain is counted. One that runs out of steps may have up to 50 meV left. The size correction (after Kumagai and Oba) uses a static permittivity of 9.7 to 11.0 by axis. Of three sites it is on the one that is lowest at a charge of +2, by 0.85 and 1.29 eV in PBEsol. Its other charges were started only there, and on another site its levels may differ.", "VASP then ran DD-RSH-CAM on five of the defect's structures and on the perfect cell, with the atoms held. Those are the states that were stable in r²SCAN or might become so, and the hybrid hasn't tested any other charge. The valence-band top is the perfect cell's highest level, moved by r²SCAN's step from its k-point to the true top, and the gap of 9.7 eV is DD-RSH-CAM's by our DFT code. The 4f electrons of Ho are held in the core, so any band edge, level or trapping that they would bring is left out. DD-RSH-CAM's share of exact exchange falls from 100% at short range to 32% at long range, which is the inverse of the crystal's electronic permittivity, and is half way between at 0.3 Å.", "Only the nearest neighbours are listed, so longer bonds may be left out.", "In our tests on nine oxides of Zn, Cd or main-group metals, DD-RSH-CAM's gap was always wider than the measured one, by 0.7 eV on average. So this gap may be too wide, and levels may lie nearer one edge or both than is given.", "The remaining notes are on the crystal's structure and ground state.", "Ho is calculated as trivalent, with its 4f electrons held in the core, so their moment and levels are left out. Its PAW file is pslibrary's, regenerated with an added f projector that was set by agreement with VASP.", "The gap in r²SCAN is usually too narrow, but the 4f levels that are left out, above all Pr's and Tb's, can really lie inside a wide gap, and make the real one narrower still."], "caution": "Some of these results are doubtful; see the notes after them.", "structure": {"cell": {"a": 9.276, "c": 7.208}, "sites": [["Ho", "3a", 0, 0, 0], ["Al", "9d", 0.5556, 0, 0], ["B", "3b", 0, 0, 0.5], ["B", "9e", 0.4433, 0, 0.5], ["O", "9e", 0.5916, 0, 0.5], ["O", "9e", 0.8512, 0, 0.5], ["O", "18f", 0.033, 0.2164, 0.1872]], "relaxed_in": "r²SCAN", "starting_structure": "a measured one from the Crystallography Open Database"}, "values": {"host_band_gap_eV": 9.74, "stable_charges": null, "transition_levels": [{"charges": "+2/0", "above_valence_band_eV": 5.79, "below_conduction_band_eV": 3.95}, {"charges": "0/-2", "above_valence_band_eV": null, "below_conduction_band_eV": null}]}, "ground_state": {"method": "r²SCAN", "program": "our DFT code", "energy_above_hull_meV_per_atom": 0, "magnetic_order_without_4f_moments": "none"}, "notes_on_the_results": {"notes": ["The study in r²SCAN has these doubts. At a charge of −2, but for the move of the conduction-band bottom to HSE06's, electrons are bound hardly more deeply than in the perfect crystal, if at all, and may lie on the host. So that charge isn't counted. Whether a charge more negative than 0 is stable isn't known, since that turns on an energy that this method can't give. The hybrid ran only on its structures, so a level beside a charge of −2 isn't settled here either.", "As the Fermi level rises through the gap, the defect's charge seems to go from +2 to 0, then −2. (+2/0) lies 5.79 eV above the valence-band top and 3.95 eV below the conduction-band bottom. It takes more than one electron at once (negative U), and there the charge +1 lies 0.86 eV higher. (0/−2) isn't settled, and came out 7.70 eV above the valence-band top and 2.04 eV below the conduction-band bottom. It takes more than one electron at once (negative U), and there the charge −1 lies 0.17 eV higher.", "Counting from the valence-band top, the study from r²SCAN's energies, in HSE06's gap of 7.5 eV, has (+2/0) at 4.07 eV; (0/−2) at 6.11 eV. That puts (+2/0) 3.46 eV and (0/−2) 1.42 eV below HSE06's conduction-band bottom. Not all of that study's levels are settled.", "At a charge of +2, one O atom nearby moves 1.4 Å, to lie between two empty sites, and then has 2 B at 1.43 Å. At a charge of 0, its nearest B (at first 1.37 Å away) moves about 0.2 Å inwards. At a charge of −2, its nearest B (at first 1.37 Å away) moves about 0.4 Å inwards."]}, "run_times": {"this_property": ["Our DFT code, r²SCAN DFPT permittivity and Born charges with their ground state (20 atoms, 4×4×4 k-mesh): 79 s on 16 vCPUs (Intel Xeon).", "Our DFT code, RPA@r²SCAN dielectric matrix at one q-point with its ground state (20 atoms, 4 k-points, 747 empty bands, 150 eV screening cutoff): 30 s on 16 vCPUs (Intel Xeon).", "Our DFT code, DD-RSH-CAM single point (20 atoms, 28 k-points): 35 s on 16 vCPUs (Intel Xeon).", "Our DFT code, DD-RSH-CAM's screened stand-in single point with band energies (20 atoms, 28 k-points, bands at 4 k-points): 86 s on 16 vCPUs (Intel Xeon).", "Our DFT code, r²SCAN single point (20 atoms, 4×4×4 k-mesh): 17 s on 4 vCPUs (Intel Xeon).", "Our DFT code, HSE06 single point with band energies (20 atoms, 28 k-points, bands at 4 k-points): 47 s on 16 vCPUs (Intel Xeon).", "Our DFT code, r²SCAN single point with band energies (20 atoms, 100 k-points, bands at 4 k-points): 16 s on 4 vCPUs (Intel Xeon).", "Our DFT code, r²SCAN DFPT Γ-point phonons, permittivity and Born charges with their ground state (20 atoms, 4×4×4 k-mesh): 4.5 min on 16 vCPUs (AMD EPYC).", "pydefect, finite-size charge corrections, 18 runs: 2 to 3 s each on 4 vCPUs, summing to 44 s.", "Its runs, timed or not, include those on the perfect crystal, and the semilocal search for the defect's structures."]}}